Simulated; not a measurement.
{"formula": "C2HN3PbS", "space_group": "Pbca", "property": "refractive index and optical absorption", "method": {"name": "r²SCAN with spin–orbit coupling, by independent particles, with the shift that would give HSE06's gap without the coupling, and without excitons, local fields or phonons", "program": "dft", "known_error": "In our tests it missed 15 measured gaps of compounds of Tl, Pb or Bi by 0.4 eV on average, mostly too low, and eight refractive indices were 4% too high."}, "notes": ["Each transition is smeared by 0.1 eV, which limits how well an onset is placed.", "Local fields, which are strong in a molecule or a molecular ion, would lower the index most along its bonds, and can halve the birefringence.", "The remaining notes are on the crystal's structure and ground state.", "The gap in r²SCAN+rVV10 is typically 20 to 30% too narrow, by our tests.", "With spin–orbit coupling a gap in r²SCAN+rVV10 is usually too narrow, so it needn't be nearer the real one than the gap without."], "caution": "The crystal's structure or ground state is in some doubt; see the notes after the results.", "values": {"refractive_index_at_long_wavelengths": 2.2, "electronic_permittivity": 4.83, "refractive_index_at_589_nm": 2.34, "refractive_index_at_589_nm_by_polarisation": {"along a": 2.28, "along b": 2.29, "along c": 2.45}, "birefringence_at_long_wavelengths": 0.147, "birefringence_at_589_nm": 0.171, "abbe_number": 8.6, "onset_of_direct_absorption_at_1_per_μm_eV": 2.77, "onset_above_band_gap_eV": 0.0, "onset_of_direct_absorption_at_10_per_μm_eV": 3.44, "direct_absorption_at_589_nm_per_μm": 0, "efficiency_of_an_ideal_solar_cell_0.5_μm_thick_by_direct_absorption_percent": 7.4}, "structure": {"cell": {"a": 8.385, "b": 12.988, "c": 8.881}, "sites": [["Pb", "8c", 0.117, 0.1799, 0.0228], ["C", "8c", 0.134, 0.6359, 0.7412], ["C", "8c", 0.1768, 0.0166, 0.3136], ["N", "8c", 0.0885, 0.5749, 0.6278], ["N", "8c", 0.1162, 0.0239, 0.176], ["N", "8c", 0.1903, 0.5812, 0.86], ["H", "8c", 0.2129, 0.0823, 0.3798], ["S", "8c", 0.1205, 0.7307, 0.2361]], "relaxed_in": "r²SCAN+rVV10", "starting_structure": "a measured one from the Crystallography Open Database"}, "ground_state": {"method": "r²SCAN+rVV10", "program": "dft", "energy_above_hull_meV_per_atom": 239, "magnetic_order": "none"}, "notes_on_the_results": {"notes": ["Every transition is moved up by 0.49 eV, which without the coupling would make the least direct gap 3.09 eV, as in HSE06. The coupling narrows r²SCAN's least direct gap by 0.33 eV, to 2.28 eV, which the shift makes 2.77 eV. It narrows r²SCAN's band gap by 0.32 eV, and the same change turns the 3.09 eV in HSE06 into 2.77 eV.", "Some polarisation reaches 1 per μm at 2.77 eV, and at 3.47 eV all of them do, a spread of 0.70 eV. By axis, it is first reached at 2.77 eV along a, 3.47 eV along b and 2.77 eV along c.", "Up to 10 eV, the mean ε₂, smoothed by 0.1 eV, has peaks of 4.4 at 4.1 eV and 6.0 at 5.9 eV.", "Sunlight (AM1.5G) offers 3.4 mA/cm² above the band gap of 2.77 eV, of which a film 500 nm thick on a mirror, with no reflection at its front, absorbs 3.3. With only the radiative loss of a perfect absorber with that gap, a film's efficiency would be 7.4%.", "Without the coupling, by the same functional and shift, absorption would reach 1 per μm at 3.10 eV, which is 0.01 eV above its band gap of 3.09 eV; the spread between polarisations would be 0.76 eV; the index at 589 nm would be 2.26; the Abbe number would be 13.2; a film's efficiency would be 3.2%.", "The remaining notes are on the crystal's structure and ground state.", "The ground state's band edges weren't searched for again with spin–orbit coupling, so its gap with that may be too wide."]}, "run_times": {"this_property": ["r²SCAN single point, 2 runs (64 atoms): 11 s (36 k-points) and 12 s (12 k-points) on 16 vCPUs.", "r²SCAN single point with band energies, 2 runs (64 atoms, 12 k-points): 13 s (bands at 11 k-points) and 21 s (bands at 47 k-points) on 16 vCPUs.", "HSE06 single point with band energies (64 atoms, 8 k-points, bands at 2 k-points): 74 s on 32 vCPUs (Intel Xeon).", "r²SCAN+SOC single point with band energies (64 atoms, 12 k-points, with a search for the band edges over many further k-points): 38 s on 16 vCPUs (AMD EPYC).", "r²SCAN+SOC single point with independent-particle optics (64 atoms, 24 k-points, 192-point k-mesh for the optics, 754 bands): 12 min on 16 vCPUs (AMD EPYC).", "r²SCAN single point with independent-particle optics, 2 runs (64 atoms, 24 k-points, 377 bands): 73 s (12-point k-mesh for the optics, k·p interpolation between the k-points) and 1.9 min (192-point k-mesh for the optics) on 16 vCPUs.", "Together these used 5.1 vCPU-hours."]}}